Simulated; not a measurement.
{"formula": "K2PbHgF8", "space_group": "P2/m", "property": "orbital make-up of the electronic states", "method": {"name": "r²SCAN, with Löwdin's projections of the states", "program": "our DFT code", "known_error": "In our tests on 61 crystals, our DFT code and VASP agreed within 0.05 eV on a centre and 1 point on a share nine times in ten, but another choice of orbitals often changes a share by 10 to 60% of itself, and typically moves a centre by 0.1 eV, or by 0.3 for an early metal's d and 0.7 for a metal's p."}, "notes": ["Our DFT code projects the states on free atoms' orbitals, made orthogonal by Löwdin's method, and our own script averages over energy, so counts and shares are approximate.", "A shell's centre is the mean energy of the middle 80% of its filled states, over all its element's atoms, and its marks are the means around their 10% and 90% points. Its count includes its share of the bonds, so a formally empty shell has one too.", "What a shell has below the lowest energy that is counted, as in the 2s bands of N, O and F, is left out, so its count can be short.", "Energies are from the valence-band top, and states are counted down to −12 eV, or −17 for K 3p, Pb 6s and Hg 5d. A shell may have gaps between its marks, so its centre is a mean and needn't be a level. Weight in a distant band can pull a mark far out, and the centre too.", "The shares of the highest filled and the lowest empty state are means over any states that are degenerate with them. Those within 0.3 eV can differ, since a flatter band nearby can outweigh that state.", "The rest of the states lies in shells that aren't named, such as most elements' outer s, or in no orbital, as between the atoms. Most metals' empty p shells aren't projected on, so their neighbours' counts and shares take in part of that weight.", "These states are calculated without spin–orbit coupling, which would split Hg 5d and Pb 6p.", "The remaining notes are on the crystal's structure and ground state.", "The gap of a halide in r²SCAN is typically 25 to 35% too narrow, by our tests."], "values": {"filled_shells": {"K 3p": {"electrons_per_atom": 6.0, "centre_eV": -9.36, "lower_mark_eV": -9.4, "upper_mark_eV": -9.3}, "Pb 6s": {"electrons_per_atom": 0.8, "centre_eV": -6.16, "lower_mark_eV": -6.3, "upper_mark_eV": -6.0}, "Pb 6p": {"electrons_per_atom": 0.7, "centre_eV": -2.98, "lower_mark_eV": -3.5, "upper_mark_eV": -2.2}, "Hg 5d": {"electrons_per_atom": 9.8, "centre_eV": -3.64, "lower_mark_eV": -4.9, "upper_mark_eV": -1.0}, "F 2p": {"electrons_per_atom": 5.6, "centre_eV": -1.58, "lower_mark_eV": -3.6, "upper_mark_eV": -0.7}}, "shares_within_0.3_eV_of_the_valence_band_top_percent": {"F 2p": 63, "Hg 5d": 26, "the rest": 10}, "shares_within_0.3_eV_of_the_conduction_band_bottom_percent": {"F 2p": 38, "Pb 6s": 34, "Hg 5d": 2, "the rest": 26}, "shares_of_the_highest_filled_state_percent": {"F 2p": 61, "Hg 5d": 28, "the rest": 11}, "shares_of_the_lowest_empty_state_percent": {"F 2p": 34, "Pb 6s": 28, "Hg 5d": 4, "the rest": 34}}, "structure": {"cell": {"a": 4.442, "b": 7.923, "c": 5.946, "beta": 97.37}, "sites": [["K", "2i", 0, 0.2437, 0], ["Pb", "1g", 0.5, 0, 0.5], ["Hg", "1h", 0.5, 0.5, 0.5], ["F", "2m", 0.0841, 0, 0.298], ["F", "2n", 0.1224, 0.5, 0.2762], ["F", "4o", 0.4242, 0.2018, 0.7166]], "relaxed_in": "r²SCAN", "starting_structure": "a calculated one from the Alexandria database"}, "ground_state": {"method": "r²SCAN", "program": "our DFT code", "energy_above_hull_meV_per_atom": 23, "magnetic_order": "none"}, "notes_on_the_results": {"notes": ["The highest energy at which K 3p holds most of the states is −9.24 eV, and the next band begins 2.85 eV above that."]}, "run_times": {"this_property": ["Our DFT code, r²SCAN single point with density of states (12 atoms, 120 k-points, 910-point k-mesh for the density of states): 38 s on 16 vCPUs (Intel Xeon)."]}}